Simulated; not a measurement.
{"formula": "NbVCo", "space_group": "Imma", "property": "electric field gradients and quadrupole couplings", "method": {"name": "r²SCAN", "program": "dft", "known_error": "In our tests on 74 crystals, none a known magnet or with a U, 83 quadrupole couplings lay typically 10% from the measured ones, but small ones can be far off, and in four salts with nearly degenerate d orbitals Fe's Mössbauer splittings were mostly 1.6 to 3 times too large."}, "notes": ["The gradients are for atoms at rest. Vzz is the tensor's principal value of largest size. A coupling is the size of eQVzz/h, for the isotope's tabulated quadrupole moment Q (Stone, IAEA, INDC(NDS)-0833, 2021).", "The gradients are those of the magnetic state, whose order, uneven filling of the orbitals or slight distortion can give a site a gradient or an asymmetry that the structure's symmetry forbids. Where it makes a site's atoms differ, the largest is given. An NQR line leaves out the hyperfine field of that order, which would split it.", "The remaining notes are on the crystal's structure and ground state.", "r²SCAN puts the magnetic metals Cr, Fe and Co too low in energy beside many of their compounds, so one that has been made can seem unstable, most of all where that element is among its competing phases.", "r²SCAN can give a metal moments that are too large, or that the real one lacks, and can choose the wrong order."], "caution": "Some of these results are doubtful; see the notes after them.", "values": {"sites": {"Nb": {"Vzz_1e21_V_per_m2": 1.18, "asymmetry": 0.43, "Vzz_axis": "along a", "isotope": "93Nb", "quadrupole_coupling_size_MHz": 9.15, "highest_NQR_line_MHz": 1.5}, "V": {"Vzz_1e21_V_per_m2": 0.8, "asymmetry": 0.91, "isotope": "51V", "quadrupole_coupling_size_MHz": 1.0, "highest_NQR_line_MHz": 0.196}, "Co": {"Vzz_1e21_V_per_m2": -1.48, "asymmetry": 0.6, "isotope": "59Co", "quadrupole_coupling_size_MHz": 15.0, "highest_NQR_line_MHz": 3.1}}}, "structure": {"cell": {"a": 4.818, "b": 5.018, "c": 6.834}, "sites": [["Nb", "4e", 0, 0.25, 0.6229], ["V", "4c", 0.25, 0.25, 0.25], ["Co", "4a", 0, 0, 0]], "relaxed_in": "r²SCAN", "starting_structure": "a calculated one from the Alexandria database"}, "ground_state": {"method": "r²SCAN", "program": "dft", "energy_above_hull_meV_per_atom": 20, "magnetic_order": "antiferromagnetic"}, "notes_on_the_results": {"notes": ["By Löwdin's projections, Nb's d orbitals hold 4.40 electrons, and dxy + dx²−y² − (dxz + dyz)/2 − dz² is +0.06, with z along the axis of Vzz. These counts move charge from anions to cations, so they compare only between sites with like neighbours, and to about 0.03 electron. A positive imbalance makes Vzz more positive, but uneven p orbitals, which aren't counted, often outweigh it.", "At V and Co, a coarser mesh of k-points may change the gradient by up to a quarter, or by 0.04 × 10²¹ V/m² where it is small.", "Where the asymmetry is near 1, Vzz's sign and axis say little."]}, "run_times": {"this_property": ["r²SCAN single point with electric field gradients, 2 runs (6 atoms, spin-polarised): 55 s (13×13×13 k-mesh) and 2.9 min (17×17×17 k-mesh) on 16 vCPUs (AMD EPYC).", "r²SCAN single point (6 atoms, 10×10×10 k-mesh, spin-polarised): 56 s on 16 vCPUs (AMD EPYC).", "Together these used 75 vCPU-minutes."]}}